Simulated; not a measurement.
{"material": "amorphous SiO₂/largely crystalline HfO₂ with an oxide layer of 75% Li and 25% Pr", "family": "dipole layers between amorphous silica and largely crystalline hafnia", "design": {"dopant": "Pr", "codopant": "Li", "share": 75}, "added_cations_1e14_per_cm2": {"Li": 5.44, "Pr": 1.81}, "method": "Learned potentials made this structure. NEP89 quenched the two films, and PET-MAD relaxed them, and then, with every mass set to 25 u, melted the middle of the stack at 5000 K, held it at 3200 K for 4.5 ps, cooled it to 1400 K in 9 ps and then to 100 K, and relaxed it. r²SCAN in our DFT code at 500 eV (PAW, Γ point, dipole correction) then relaxed it for up to 12 steps, towards 0.12 eV/Å. Atoms tagged 0 stayed where the potentials put them, and those tagged 2 moved as one body. The undoped stacks' and crystalline oxides' values were calculated beforehand in our DFT code, with the same PAW files. A threshold shift is the vacuum step of a blank, which is the same stack with a layer of HfO₂, less this stack's. The learned potential is poor for open 4f shells, so it melted La in place of Pr, and only the DFT relaxation tells the two apart. There Pr is trivalent, with its 4f electrons held in the core, so their levels are left out of the gap.", "check_against_measurements": "This method missed its check: for six elements, differences between mean shifts were 0.32 V off, where 0.25 was allowed and predicting no change gives 0.44. That supports a large change's direction, and not its size. The other quantities are unchecked. No measured shift was compared for Li. No measured shift was compared for Pr.", "limits": "There is no silicon channel, gate metal or fixed charge, and the layer was put at the interface by hand. The potentials have no explicit long-range electrostatics. PET-MAD's energies favour large dipoles more than r²SCAN's do, so it probably exaggerates differences between layers. The slab's free faces can set its gap. The melt's height is fixed by an assumed volume for each oxide, which the added thickness mostly repeats.", "note": "This is one small glass. Its step scatters from glass to glass by 0.6 to 1.2 V, depending on the layer, so only the mean of many is a prediction. A state's shares are as our DFT code divides it among the atoms, and another division would give other shares.", "caution": "Some of these results are doubtful; see the notes after them.", "zero_of_the_shifts": "The blank only adds HfO₂ to HfO₂, which should shift nothing, yet its vacuum step lies 0.26 ± 0.05 V from that of the stack with no layer, for an unknown cause. So the zero of these shifts is unsure by about that much, and those from the blank were mostly more negative than the measured ones.", "threshold_shift_of_all_cells_V": {"mean": -0.906, "standard_error": 0.068, "cells": 128, "mean_from_the_stack_with_no_layer": -0.641}, "r2SCAN": {"vacuum_step_hafnia_less_silica_eV": 0.6, "slab_gap_eV": 3.358, "highest_filled_state_shares": {"O": 0.95, "Si": 0.0, "Hf": 0.05, "Pr": 0.0, "Li": 0.0}, "lowest_empty_state_shares": {"O": 0.63, "Si": 0.34, "Hf": 0.0, "Pr": 0.01, "Li": 0.02}, "threshold_shift_V": -1.484, "largest_force_left_eV_per_angstrom": 0.088, "dopants": {"Li": {"effective_coordination_number": 2.93, "oxygen_bond_angstrom": 1.926, "share_of_its_oxygens_on_Si": 0.65, "share_of_its_oxygens_on_Hf": 0.59}, "Pr": {"effective_coordination_number": 5.31, "oxygen_bond_angstrom": 2.405, "share_of_its_oxygens_on_Si": 0.45, "share_of_its_oxygens_on_Hf": 0.64}}, "Si_O_Si_bridges": 40, "oxygens_on_one_Si": 15, "O_O_bonds": 0}, "structure_from_the_learned_potentials": {"cell_angstrom": [10.5, 10.5, 28.0], "elements": "O Si O O O O Si O O O Si O O Si O O Si Si Si O O Si O O O Si Si O Si O O O Si O O Si Si O O Si O Si O Si O O O O Si Si O O Si O O Si O O Si O O O O O O O Si O O O Si O O O Hf O O O O O Hf O O Hf O O Hf O O O Hf O O O Hf O O O Hf O Hf O O O O O O O O O O O Hf O O Hf Hf Hf O O Hf O O Hf Hf Hf Hf Hf Hf Hf O O O Hf Hf Hf O O O O O O Hf O O Pr Li Li O O Li O Pr O Li Li O Li", "tags": "01001000101100110111010010110011010010011000100000010010000101110110111111221222111211221221211221211122211212222211212222212122211111112111121211111111111111", "positions_angstrom": [[7.891, 5.193, 6.494], [9.374, 1.929, 10.564], [6.822, 0.282, 8.223], [1.609, 0.13, 8.174], [1.847, 1.479, 10.452], [0.536, 1.276, 6.052], [8.693, 3.921, 7.158], [8.406, 7.182, 8.195], [2.702, 9.233, 11.488], [0.491, 7.145, 8.087], [8.92, 4.711, 10.25], [7.831, 1.774, 10.027], [2.058, 3.404, 5.544], [9.74, 7.282, 9.133], [9.738, 6.089, 10.266], [6.99, 8.958, 10.204], [4.563, 2.6, 8.432], [6.098, 3.687, 14.007], [0.505, 4.138, 14.263], [7.414, 4.864, 10.757], [5.439, 8.671, 7.927], [8.564, 9.242, 14.107], [3.94, 5.146, 5.405], [1.858, 6.798, 5.814], [6.498, 4.689, 15.226], [4.308, 0.776, 6.103], [6.063, 5.478, 11.353], [8.327, 9.871, 17.68], [6.03, 9.64, 9.077], [7.02, 7.79, 6.021], [5.271, 9.274, 12.276], [3.986, 1.046, 11.919], [7.302, 1.797, 8.489], [9.93, 8.615, 10.04], [4.41, 7.724, 5.659], [0.564, 7.515, 6.491], [6.613, 8.549, 11.779], [9.622, 7.086, 5.863], [4.414, 2.258, 5.355], [3.128, 2.22, 11.194], [9.533, 0.753, 11.614], [1.221, 1.483, 8.976], [6.127, 2.892, 8.53], [3.434, 6.524, 6.141], [2.344, 5.441, 10.022], [3.928, 3.719, 7.478], [5.436, 10.142, 5.746], [4.317, 1.161, 7.695], [8.194, 6.815, 6.614], [3.628, 3.622, 5.889], [8.135, 2.38, 7.205], [4.736, 2.873, 14.381], [0.884, 2.815, 6.473], [3.536, 6.479, 7.751], [10.126, 1.48, 9.196], [1.424, 10.497, 6.552], [8.848, 4.271, 8.718], [2.868, 0.084, 5.816], [5.616, 8.594, 6.31], [9.662, 3.462, 11.011], [0.703, 9.109, 6.233], [6.417, 6.968, 11.911], [2.628, 3.171, 12.349], [4.748, 10.145, 9.914], [10.112, 3.799, 6.384], [3.958, 2.796, 9.911], [3.602, 5.801, 9.234], [1.507, 2.741, 7.989], [5.012, 5.713, 10.042], [7.853, 9.186, 12.571], [4.088, 9.999, 11.418], [5.648, 4.565, 12.61], [10.216, 8.492, 18.525], [5.155, 3.727, 17.84], [10.074, 0.687, 21.116], [8.326, 10.071, 20.829], [10.117, 0.909, 19.044], [6.574, 9.749, 22.641], [8.325, 7.347, 20.637], [8.322, 2.098, 20.629], [9.982, 4.909, 17.438], [7.463, 1.396, 16.329], [9.784, 4.328, 15.386], [4.823, 8.602, 22.218], [10.085, 6.052, 19.068], [0.373, 5.264, 13.149], [1.323, 8.603, 22.222], [1.322, 4.825, 20.831], [1.407, 10.434, 17.088], [4.823, 10.072, 20.826], [8.323, 3.349, 22.215], [6.563, 1.042, 18.975], [8.324, 4.822, 20.829], [2.776, 2.192, 16.514], [8.319, 7.845, 18.532], [3.074, 2.056, 22.585], [3.078, 7.308, 22.594], [8.317, 6.392, 17.088], [6.573, 5.936, 21.12], [8.943, 0.32, 14.22], [8.991, 2.143, 15.09], [1.048, 6.244, 16.897], [4.821, 4.824, 20.83], [6.57, 7.308, 22.589], [6.572, 2.057, 22.583], [7.439, 8.804, 15.157], [8.238, 3.711, 17.842], [4.82, 7.349, 20.634], [2.768, 0.314, 14.516], [4.821, 2.098, 20.629], [10.07, 2.055, 22.588], [1.323, 10.073, 20.828], [3.073, 0.687, 21.114], [1.32, 7.351, 20.639], [0.333, 2.514, 14.003], [8.412, 1.602, 18.207], [8.325, 8.601, 22.22], [6.677, 5.025, 17.255], [3.072, 9.749, 22.642], [1.32, 2.1, 20.632], [4.822, 3.349, 22.215], [10.075, 9.748, 22.645], [10.071, 7.306, 22.597], [1.357, 7.433, 18.493], [10.073, 5.939, 21.123], [1.277, 1.684, 18.083], [1.322, 3.351, 22.217], [6.575, 0.686, 21.114], [3.072, 5.939, 21.122], [6.542, 9.976, 16.643], [6.514, 6.154, 19.003], [4.899, 0.689, 16.961], [3.058, 1.107, 18.999], [2.841, 2.3, 14.406], [4.719, 7.428, 18.452], [4.826, 1.927, 18.51], [6.572, 4.497, 22.643], [1.008, 3.721, 17.99], [3.065, 6.121, 18.986], [9.972, 1.853, 16.781], [3.05, 8.512, 17.917], [10.072, 4.496, 22.645], [3.252, 10.184, 16.354], [3.071, 4.497, 22.645], [4.837, 8.963, 15.888], [0.55, 9.446, 12.036], [10.141, 6.592, 14.235], [10.186, 9.989, 17.536], [6.331, 8.63, 18.216], [7.405, 2.722, 13.723], [1.574, 4.859, 11.725], [2.024, 4.198, 14.891], [3.001, 4.688, 16.962], [4.98, 6.263, 16.851], [7.836, 1.052, 12.757], [5.627, 7.402, 15.37], [9.919, 8.398, 13.87], [8.685, 9.923, 10.188]]}, "structure_after_r2SCAN": {"cell_angstrom": [10.5, 10.5, 28.0], "elements": "O Si O O O O Si O O O Si O O Si O O Si Si Si O O Si O O O Si Si O Si O O O Si O O Si Si O O Si O Si O Si O O O O Si Si O O Si O O Si O O Si O O O O O O O Si O O O Si O O O Hf O O O O O Hf O O Hf O O Hf O O O Hf O O O Hf O O O Hf O Hf O O O O O O O O O O O Hf O O Hf Hf Hf O O Hf O O Hf Hf Hf Hf Hf Hf Hf O O O Hf Hf Hf O O O O O O Hf O O Pr Li Li O O Li O Pr O Li Li O Li", "tags": "01001000101100110111010010110011010010011000100000010010000101110110111111221222111211221221211221211122211212222211212222212122211111112111121211111111111111", "positions_angstrom": [[7.891, 5.193, 6.494], [9.375, 1.916, 10.539], [6.822, 0.282, 8.223], [1.609, 0.13, 8.174], [1.848, 1.461, 10.44], [0.536, 1.276, 6.052], [8.693, 3.921, 7.158], [8.406, 7.182, 8.195], [2.682, 9.223, 11.414], [0.491, 7.145, 8.087], [8.934, 4.708, 10.254], [7.826, 1.768, 10.025], [2.058, 3.404, 5.544], [9.74, 7.282, 9.133], [9.767, 6.067, 10.228], [6.949, 8.89, 10.172], [4.563, 2.6, 8.432], [5.93, 3.651, 13.824], [0.343, 4.228, 14.031], [7.427, 4.894, 10.746], [5.439, 8.671, 7.927], [8.463, 9.31, 14.027], [3.94, 5.146, 5.405], [1.858, 6.798, 5.814], [6.389, 4.669, 14.996], [4.308, 0.776, 6.103], [6.052, 5.492, 11.296], [8.104, 10.011, 17.422], [6.03, 9.64, 9.077], [7.02, 7.79, 6.021], [5.217, 9.245, 12.245], [3.972, 1.053, 11.883], [7.302, 1.797, 8.489], [9.932, 8.597, 10.064], [4.41, 7.724, 5.659], [0.564, 7.515, 6.491], [6.564, 8.532, 11.754], [9.622, 7.086, 5.863], [4.414, 2.258, 5.355], [3.118, 2.228, 11.165], [9.548, 0.73, 11.571], [1.221, 1.483, 8.976], [6.127, 2.892, 8.53], [3.434, 6.524, 6.141], [2.356, 5.498, 10.029], [3.928, 3.719, 7.478], [5.436, 10.142, 5.746], [4.317, 1.161, 7.695], [8.194, 6.815, 6.614], [3.628, 3.622, 5.889], [8.135, 2.38, 7.205], [4.563, 2.877, 14.227], [0.884, 2.815, 6.473], [3.536, 6.479, 7.751], [10.126, 1.507, 9.163], [1.424, 10.497, 6.552], [8.848, 4.271, 8.718], [2.868, 0.084, 5.816], [5.616, 8.594, 6.31], [9.65, 3.442, 10.997], [0.703, 9.109, 6.233], [6.408, 6.953, 11.933], [2.554, 3.223, 12.241], [4.752, 10.171, 9.898], [10.112, 3.799, 6.384], [3.947, 2.809, 9.891], [3.609, 5.845, 9.238], [1.507, 2.741, 7.989], [5.048, 5.784, 9.972], [7.817, 9.257, 12.453], [4.055, 10.003, 11.385], [5.495, 4.532, 12.44], [9.996, 8.604, 18.19], [4.926, 3.858, 17.574], [9.846, 0.814, 20.829], [8.098, 10.198, 20.542], [9.891, 1.018, 18.779], [6.346, 9.876, 22.354], [8.097, 7.474, 20.35], [8.093, 2.224, 20.343], [9.781, 5.017, 17.177], [7.255, 1.534, 16.076], [9.589, 4.443, 15.111], [4.595, 8.728, 21.932], [9.851, 6.179, 18.781], [0.19, 5.339, 12.907], [1.094, 8.73, 21.935], [1.094, 4.951, 20.545], [1.17, 10.605, 16.836], [4.595, 10.199, 20.54], [8.094, 3.475, 21.929], [6.317, 1.159, 18.674], [8.096, 4.949, 20.543], [2.596, 2.371, 16.337], [8.105, 7.953, 18.248], [2.846, 2.183, 22.299], [2.85, 7.434, 22.307], [8.103, 6.499, 16.803], [6.345, 6.063, 20.834], [8.856, 0.379, 14.12], [8.799, 2.259, 14.897], [0.826, 6.356, 16.611], [4.593, 4.951, 20.544], [6.342, 7.435, 22.302], [6.344, 2.183, 22.297], [7.236, 8.893, 14.965], [8.024, 3.835, 17.593], [4.591, 7.475, 20.347], [2.447, 0.385, 14.3], [4.593, 2.224, 20.343], [9.842, 2.182, 22.302], [1.094, 10.2, 20.542], [2.845, 0.814, 20.828], [1.092, 7.477, 20.353], [0.214, 2.595, 13.822], [8.182, 1.732, 17.984], [8.097, 8.727, 21.933], [6.468, 5.117, 16.996], [2.844, 9.876, 22.355], [1.092, 2.227, 20.345], [4.594, 3.475, 21.929], [9.847, 9.874, 22.358], [9.842, 7.432, 22.311], [1.122, 7.543, 18.211], [9.844, 6.065, 20.837], [1.052, 1.826, 17.884], [1.093, 3.478, 21.931], [6.347, 0.812, 20.827], [2.844, 6.066, 20.836], [6.315, 10.113, 16.425], [6.282, 6.275, 18.714], [4.662, 0.809, 16.678], [2.845, 1.181, 18.718], [2.628, 2.386, 14.284], [4.516, 7.529, 18.164], [4.584, 2.056, 18.225], [6.344, 4.624, 22.357], [0.814, 3.863, 17.759], [2.851, 6.25, 18.693], [9.765, 2.037, 16.576], [2.815, 8.625, 17.637], [9.844, 4.623, 22.359], [3.024, 10.251, 16.166], [2.843, 4.624, 22.359], [4.618, 9.064, 15.661], [0.583, 9.547, 12.169], [9.841, 6.563, 14.107], [9.962, 10.128, 17.242], [6.112, 8.755, 17.972], [7.22, 2.69, 13.47], [1.573, 4.916, 11.658], [1.858, 4.338, 14.649], [2.792, 4.829, 16.726], [4.78, 6.373, 16.544], [7.716, 1.023, 12.625], [5.442, 7.549, 15.121], [9.806, 8.432, 13.848], [8.658, 9.813, 10.424]]}, "notes_on_the_results": {"known_limit": "Where our DFT code holds a lanthanide's 4f shell in the core, it uses pslibrary's PAW files with an added f projector. That projector was set by agreement with VASP, so a repeat in VASP isn't wholly independent. "}, "run_times": ["melt and quench of 2 cells with the learned potential PET-MAD, 64 runs (158 atoms): 2,025 to 6,160 s each on 4 vCPUs (AMD EPYC, Intel Xeon).", "r²SCAN relaxation in our DFT code, 128 runs (158 atoms): 114 to 981 s each on 16 vCPUs (AMD EPYC, Intel Xeon).", "HSE06 single point in our DFT code, 4 runs (158 atoms): 711 to 928 s each on 16 vCPUs (Intel Xeon)."]}